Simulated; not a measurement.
{"formula": "Na4PuO4", "space_group": "C2/m", "property": "relaxed structure and formation energy", "method": {"name": "r²SCAN", "program": "dft", "known_error": "On compounds of Pa to Cm in our tests, with or without rVV10, it missed over 50 measured formation enthalpies by 0.07 to 0.08 eV per atom and 147 volumes by 2.2% on average."}, "notes": ["A learned potential took the relaxation's first steps, and DFT finished it. No distortion of lower symmetry was looked for, except any that an order of spins or orbitals brings, so the crystal may be unstable against one.", "The values with spin–orbit coupling rest on a further run, with no atom moved and the spins started along c. All the others leave it out. With Pa to Cm we haven't tested the coupling's effect on the formation energy against measurement, and it can differ much between functionals and between programs.", "The hull is built from a list of measured and predicted phases of these elements, in the same method. Most of those were relaxed by a learned potential and then loosely by DFT, which in a few left the potential's cell as it was.", "In our tests the cohesive energies of Th to Cm missed by up to 1 eV per atom.", "The density takes Pu's mass number as 244.", "A label such as Na1 counts that element's sites, in the structure's order.", "The formation energy is relative to bcc Na, distorted δ-Pu (not its usual form, antiferromagnetic in r²SCAN, unlike the real metal) and O₂ molecules.", "Our list of phases has no other structure of this formula, so none was compared.", "A partly filled 5f shell has several states in r²SCAN, and a calculation can end in one that is up to 0.1 eV per atom above the lowest, with another gap and another ranking of the magnetic orders.", "The moments on plutonium are the spins alone, without the orbital moment, which opposes the spin and is usually as large or larger. The real moments on plutonium, and their order, may be quite different, or they may vanish.", "Plutonium has no stable isotope, so this crystal is radioactive.", "Its gap is called direct or indirect in the zone of the magnetic cell, which is twice as large as the crystal's primitive cell and folds its bands. r²SCAN puts the filled 5f levels of plutonium too high and the empty ones too low, so the real gap may be much wider than r²SCAN's, as it was by 1.5 to 2 eV in our tests of three dioxides.", "With spin–orbit coupling a gap in r²SCAN is usually too narrow, so it needn't be nearer the real one than the gap without.", "r²SCAN can choose the wrong magnetic order, or give one to a crystal that really has none."], "values": {"formation_energy_eV_per_atom": -2.178, "energy_above_hull_meV_per_atom": 7, "cohesive_energy_eV_per_atom": 4.28, "band_gap_eV": 0.96, "gap_is_direct": true, "least_direct_gap_eV": 0.96, "density_g_per_cm3": 4.87, "volume_Å3_per_atom": 15.16, "magnetic_order": "antiferromagnetic", "kind_of_order_is_decided_in_this_method": true, "net_moment_μB_per_formula_unit": 0.0, "formation_energy_with_spin_orbit_eV_per_atom": -2.191, "band_gap_with_spin_orbit_eV": 0.67, "dimensions_of_bonding": 3, "is_polar": false, "nearest_neighbours_Å": {"Pu–O": 2.18, "Na–O": 2.3}, "neighbours": {"Na1": "5 O (1 at 2.35, 2 at 2.40 and 2 at 2.54 Å) [NaO₅ square pyramid]", "Na2": "4 O (2 at 2.30 and 2 at 2.31 Å) [NaO₄, with angles of 87, 98, 104 and 164°]", "Pu": "6 O (2 at 2.18 and 4 at 2.31 Å) [PuO₆ octahedron, angles 82 to 98°]", "O1": "1 Pu at 2.18 Å and 5 Na (1 at 2.30, 2 at 2.31 and 2 at 2.40 Å)", "O2": "4 Na (1 at 2.30, 1 at 2.35 and 2 at 2.54 Å) and 2 Pu at 2.31 Å"}, "shortest_distances_of_other_pairs_Å": {"Na–Na": 2.85, "Na–Pu": 3.26, "Pu–Pu": 3.48}, "lowest_mixture_of_other_formulas": [{"formula": "Na2PuO3", "space_group": "C2/c", "share_of_atoms": 0.667, "formation_energy_eV_per_atom": -2.598, "structure_is_by_analogy": true}, {"formula": "Na2O", "space_group": "Fm-3m", "share_of_atoms": 0.333, "formation_energy_eV_per_atom": -1.356, "structure_is_from": "the Materials Project"}], "energy_above_that_mixture_meV_per_atom": 7}, "structure": {"cell": {"a": 11.351, "b": 3.481, "c": 8.136, "beta": 121.95}, "sites": [["Na", "4i", 0.2045, 0, 0.82], ["Na", "4i", 0.3662, 0, 0.6013], ["Pu", "2a", 0, 0, 0], ["O", "4i", 0.198, 0, 0.2759], ["O", "4i", 0.4248, 0, 0.1081]], "relaxed_in": "r²SCAN", "before_relaxation": {"source": "a calculated one from the Alexandria database", "space_group": "C2/m", "cell": {"a": 11.47, "b": 3.482, "c": 8.252, "beta": 122.08}, "sites": [["Na", "4i", 0.2023, 0, 0.8154], ["Na", "4i", 0.3716, 0, 0.5983], ["Pu", "2a", 0, 0, 0], ["O", "4i", 0.1907, 0, 0.2706], ["O", "4i", 0.4238, 0, 0.101]]}}, "notes_on_the_results": {"notes": ["Through its 5 O, Na1 shares edges with 5 Na and 3 Pu, and corners with 7 Na (Na–O–Na 97 to 177°) and 2 Pu. Through its 4 O, Na2 shares edges with 3 Na and 2 Pu, and corners with 9 Na (Na–O–Na 97 to 177°) and 1 Pu. Through its 6 O, Pu shares edges with 10 Na and 2 Pu, and corners with 6 Na."]}, "run_times": {"relaxation_and_ground_state": ["The learned potential PET-OMat, first guess at the structure, which DFT may not use (9 atoms): 15 s on 4 vCPUs (AMD EPYC).", "r²SCAN single point, 7 runs (9 atoms, spin-polarised): from 33 s (108 k-points, light settings) to 42 s (81 k-points) on 4 vCPUs (Intel Xeon), summing to 4.2 min.", "r²SCAN single point, 9 runs (spin-polarised): from 12 s (18 atoms, 60 k-points, light settings) to 68 s (18 atoms, 144 k-points) on 16 vCPUs (Intel Xeon), summing to 4.3 min.", "r²SCAN relaxation, 2 runs (spin-polarised): 2.1 min (9 atoms, 288 k-points, 8 steps) and 2.4 min (18 atoms, 144 k-points, 4 steps) on 16 vCPUs (Intel Xeon).", "r²SCAN single point with band energies, 3 runs (18 atoms, spin-polarised): from 37 s (60 k-points, bands at 14 k-points) to 78 s (144 k-points, bands at 251 k-points) on 16 vCPUs (Intel Xeon), summing to 2.7 min.", "r²SCAN+SOC single point with band energies, 2 runs (18 atoms, 60 k-points): 4.6 min (bands at 14 k-points) and 11 min (with a search for the band edges over many further k-points) on 16 vCPUs (Intel Xeon).", "Together these used 7.5 vCPU-hours."]}}